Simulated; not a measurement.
{"formula": "TiNiPd", "space_group": "C2/m", "property": "Bader charges", "method": {"name": "r²SCAN, with Bader's analysis of the density", "program": "our DFT code", "known_error": "In our tests on over 100 crystals, our DFT code's and VASP's mean charges of an element differed by 0.01 e in the median, and by about 0.3 e at most, in perchlorates, where our DFT code's match a calculation with all the electrons."}, "notes": ["A Bader charge is not an oxidation state: in a salt it's usually smaller, and in an alloy it also counts how the atoms share the space.", "Our own script averages the atoms' charges, and gives any maximum of the density on a bond between two like atoms of a non-metal or metalloid to those atoms.", "Electrons between the atoms, as in an electride, count as an atom's unless the density has a maximum there."], "structure": {"cell": {"a": 8.898, "b": 2.997, "c": 6.615, "beta": 111.48}, "sites": [["Ti", "4i", 0.0097, 0, 0.2376], ["Ni", "4i", 0.348, 0, 0.9516], ["Pd", "4i", 0.3319, 0, 0.3896]], "relaxed_in": "r²SCAN", "starting_structure": "a calculated one from the Alexandria database"}, "values": {"mean_charges_e": {"Ti": 1.46, "Ni": -0.63, "Pd": -0.83}, "mean_basin_volumes_Å3": {"Ti": 9.4, "Ni": 13.6, "Pd": 18.0}}, "ground_state": {"method": "r²SCAN", "program": "our DFT code", "energy_above_hull_meV_per_atom": 25, "magnetic_order": "none"}, "run_times": {"this_property": ["Our DFT code, r²SCAN single point with Bader charges (6 atoms, 1,152 k-points): 47 s on 4 vCPUs (AMD EPYC)."]}}